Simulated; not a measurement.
{"formula": "V3FeRu2", "space_group": "Cmmm", "property": "plasma frequency and Fermi velocity", "method": {"name": "r²SCAN", "program": "The DFT code and BoltzTraP2 26.3.1", "known_error": "In our tests on 28 metals, its plasma frequencies missed the measured ones by 13% in the median and were mostly too high, most of all in the magnets Fe and FeSn, at 1.7 and 2.6 times the measured."}, "notes": ["BoltzTraP2 interpolated the bands from 1530 irreducible k-points. The sums over the Fermi surface are at 300 K, without spin–orbit coupling. The plasma frequency is Drude's, unscreened. All electrons are taken to have one mean free path λ, which isn't calculated. Correlations that make electrons heavier are left out.", "These are the figures of the magnetic order that is given, and can change much with that order.", "The remaining notes are on the crystal's structure and ground state.", "r²SCAN puts the magnetic metals Cr, Fe and Co too low in energy beside many of their compounds, so one that has been made can seem unstable, most of all where that element is among its competing phases.", "r²SCAN can give a metal moments that are too large, or that the real one lacks, and can choose the wrong order."], "caution": "The crystal's structure or ground state is in some doubt; see the notes after the results.", "values": {"plasma_frequency_eV": 3.14, "rms_fermi_velocity_1e5_m_per_s": 2.53, "resistivity_times_mean_free_path_1e-16_ohm_m2": 14.1, "lowest_plasma_frequency_eV": 2.95, "highest_plasma_frequency_eV": 3.32, "resistivity_times_mean_free_path_along_best_axis_1e-16_ohm_m2": 11.9, "resistivity_times_mean_free_path_along_worst_axis_1e-16_ohm_m2": 16.9}, "structure": {"cell": {"a": 4.182, "b": 12.6, "c": 5.921}, "sites": [["V", "4k", 0, 0, 0.246], ["V", "8n", 0, 0.3302, 0.2407], ["Fe", "4i", 0, 0.1632, 0], ["Ru", "2b", 0.5, 0, 0], ["Ru", "2c", 0.5, 0, 0.5], ["Ru", "4j", 0, 0.1663, 0.5]], "relaxed_in": "r²SCAN", "starting_structure": "a calculated one from the Alexandria database"}, "ground_state": {"method": "r²SCAN", "program": "dft", "energy_above_hull_meV_per_atom": 68, "magnetic_order": "antiferromagnetic", "kind_of_order_is_decided_in_this_method": false}, "notes_on_the_results": {"notes": ["The plasma frequency is 3.32 eV along c, 3.14 along a and 2.95 along b, with a root mean square of 3.14. On their own k-mesh, these sums have 0.77 states per eV and atom at the Fermi level.", "The resistivity times λ is 11.9 × 10⁻¹⁶ Ω m² along c, 14.5 along a and 16.9 along b, with a harmonic mean of 14.1.", "The remaining notes are on the crystal's structure and ground state.", "The magnetic order is undecided, since the lowest states are too close to rank with confidence."]}, "run_times": {"this_property": ["r²SCAN single point with band energies, 11 runs (12 atoms, 560 k-points, spin-polarised): from 45 s (bands at 383 k-points) to 3.1 min (bands at 320 k-points) on 16 vCPUs, summing to 21 min.", "BoltzTraP2, band interpolation and Boltzmann transport, 4 runs (12 atoms): from 5 s (18 bands, 99 irreducible k-points) to 19 s (20 bands, 1,530 irreducible k-points) on 4 vCPUs (AMD EPYC), summing to 35 s.", "Together these used 5.5 vCPU-hours."]}}